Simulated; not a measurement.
{"formula": "MgSeO4", "space_group": "Pnma", "property": "Seebeck coefficient against doping and temperature", "of": {"carriers": "electrons"}, "method": {"name": "Boltzmann equation at a constant relaxation time, on r²SCAN's bands with spin–orbit coupling", "program": "The DFT code and BoltzTraP2 26.3.1", "known_error": "In our only tests with gaps over 1 eV in r²SCAN, on three oxides and TiCoSb, whose gaps reach 2.2 eV, it fell short of all 14 measured coefficients, typically by a third. Our checks add no k-points between the lines that a note describes, so a value can occasionally be off by several times what they show, above all where many bands cross near an edge, as in a supercell."}, "notes": ["Each mass is that of one parabolic band with as many electrons and the same conductivity or Seebeck coefficient.", "The values without an axis are for grains of all orientations side by side.", "While one sign of carrier conducts, the coefficient depends on how the relaxation time changes with energy, and not on its length. The second set of values has scattering in proportion to the density of states, which in doped crystals missed measurements by more, nearly always falling short, and sometimes had the wrong sign.", "The highest power factor is sought among the dopings of 10¹⁷ to 10²¹ per cm³ that give the coefficient the carriers' own sign, and leave the Fermi level within 0.5 eV of the gap.", "Doping only moves the Fermi level in the static crystal's bands, which is crude at 10²¹ per cm³. Phonon drag and polarons are left out, and whether the crystal can be so doped or so heated isn't calculated.", "The remaining notes are on the crystal's structure and ground state.", "The gap in r²SCAN is typically 20 to 30% too narrow, by our tests."], "values": {"net_doping_per_cm3": [1e+18, 1e+19, 1e+20, 1e+21], "seebeck_coefficient_microvolt_per_K": {"300 K": [-416, -225, -76, null], "600 K": [-508, -312, -135, null], "900 K": [-562, -365, -180, null]}, "seebeck_coefficient_with_scattering_by_density_of_states_microvolt_per_K": {"300 K": [-370, -182, -47, null], "600 K": [-457, -262, -93, null], "900 K": [-508, -312, -130, null]}, "seebeck_coefficient_by_axis_microvolt_per_K": {"a": {"300 K": [-417, -225, null, null], "600 K": [-509, -313, -137, null], "900 K": [-564, -367, -182, null]}, "b": {"300 K": [-416, -224, -75, null], "600 K": [-506, -310, -134, null], "900 K": [-560, -363, -177, null]}, "c": {"300 K": [-416, -225, -75, null], "600 K": [-508, -312, -135, null], "900 K": [-562, -365, -180, null]}}, "conductivity_over_relaxation_time_1e18_per_ohm_m_s": {"300 K": [0.05, 0.5, 4.7, null], "600 K": [0.048, 0.48, 4.6, null], "900 K": [0.046, 0.45, 4.4, null]}, "conductivity_over_relaxation_time_by_axis_1e18_per_ohm_m_s": {"a": {"300 K": [0.06, 0.59, 5.6, null], "600 K": [0.057, 0.57, 5.5, null], "900 K": [0.055, 0.55, 5.3, null]}, "b": {"300 K": [0.042, 0.41, 3.9, null], "600 K": [0.039, 0.39, 3.7, null], "900 K": [0.037, 0.37, 3.5, null]}, "c": {"300 K": [0.05, 0.49, 4.6, null], "600 K": [0.047, 0.47, 4.5, null], "900 K": [0.045, 0.45, 4.3, null]}}, "fermi_level_above_the_conduction_band_bottom_eV": {"300 K": [-0.06, 0.01, 0.13, null], "600 K": [-0.18, -0.05, 0.12, null], "900 K": [-0.31, -0.13, 0.08, null]}, "conductivity_mass_in_electron_masses": {"300 K": [0.56, 0.56, 0.6, null], "600 K": [0.59, 0.59, 0.62, null], "900 K": [0.62, 0.62, 0.64, null]}, "seebeck_mass_in_electron_masses": {"300 K": [0.55, 0.55, 0.56, null], "600 K": [0.56, 0.56, 0.57, null], "900 K": [0.57, 0.57, 0.58, null]}, "highest_power_factor_over_relaxation_time_1e10_W_per_m_K2_s": {"300 K": 3.1, "600 K": 8.4, "900 K": 15}, "doping_at_that_power_factor_per_cm3": {"300 K": 4e+19, "600 K": 1e+20, "900 K": 2e+20}, "seebeck_coefficient_at_that_power_factor_microvolt_per_K": {"300 K": -132, "600 K": -138, "900 K": -138}, "gap_of_these_bands_eV": 4.31}, "structure": {"cell": {"a": 9.035, "b": 6.712, "c": 4.918}, "sites": [["Mg", "4a", 0, 0, 0], ["Se", "4c", 0.1808, 0.25, 0.4756], ["O", "4c", 0.1219, 0.25, 0.7941], ["O", "4c", 0.3644, 0.25, 0.4444], ["O", "8d", 0.1247, 0.0467, 0.3281]], "relaxed_in": "r²SCAN", "starting_structure": "a calculated one from the Materials Project"}, "ground_state": {"method": "r²SCAN", "program": "dft", "energy_above_hull_meV_per_atom": 0, "magnetic_order": "none"}, "notes_on_the_results": {"notes": ["The bands have a gap of 4.31 eV, against a gap of 4.31 eV without spin–orbit coupling.", "Within 0.3 eV of their bottom, the conduction bands have minima at Γ (one valley).", "The sums count the calculated bands' states within 1.2 eV of the band edges, with BoltzTraP2's limit on the Fermi function's argument (fd._FD_XMAX) set to 60. For the second set, our script finds the mean squared velocity at each energy in bins of 0.005 meV, on up to eight randomly shifted k-meshes.", "BoltzTraP2 interpolated the bands from 316 k-points that symmetry leaves distinct, and misses further points near the edges by about 1 meV. The crystal's lattice planes lie up to 9.0 Å apart, so each k-point near a band edge was put on a line of 12 across the zone, at right angles to those planes. As a check, the sums were repeated with lines of half as many, and with a Fourier series that is smoother from one line to the next, each time with other random shifts. That changes the given tables of Seebeck coefficients and conductivities by 5% or less, with a coefficient's size taken as at least 86 μV/K and at most 500. Any that it changes by over 5%, or doesn't give, is null, as is an axis's coefficient wherever its conductivity is. So is any mass or power factor that rests on one, or itself changes by over 10%, or whose best doping isn't settled.", "A Seebeck coefficient is also null where the Fermi level would lie over 0.5 eV beyond the gap, which wasn't calculated."]}, "run_times": {"this_property": ["r²SCAN+SOC single point with band energies, 3 runs (24 atoms, 36 k-points): from 23 s (bands at 30 k-points) to 42 s (bands at 79 k-points) on 16 vCPUs (AMD EPYC), summing to 88 s.", "r²SCAN+SOC single point with band energies, 2 runs (24 atoms, 36 k-points, bands at 106 k-points): 39 to 57 s each on 16 vCPUs (Intel Xeon).", "BoltzTraP2, band interpolation and Boltzmann transport, 3 runs (24 atoms, 16 bands): from 20 s (316 irreducible k-points) to 22 s (211 irreducible k-points) on 4 vCPUs (AMD EPYC), summing to 62 s.", "BoltzTraP2, band interpolation and search for valleys (24 atoms, 16 bands, 110 irreducible k-points): 3 s on 4 vCPUs (AMD EPYC).", "Together these used 53 vCPU-minutes."]}}